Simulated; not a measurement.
{"material": "amorphous GeO₂", "defect": "Zn in place of Ge", "method": "These results are calculated by density functional theory, in the hybrid HSE06 unless a key names another functional. The film is modelled by 6 periodic cells, with no surface, which were chosen from 11 for a low energy and a wide gap. First the learned potential PET-MAD-S 1.6 quenched them from the melt at about 60 K/ps, with springs to keep hot anions from pairing. r²SCAN then aged each by keeping whichever of over 100 local disturbances lowered it, and r²SCAN+rVV10 relaxed it to zero stress. Plain r²SCAN then relaxed its atoms once more. Each site is a random Ge atom of a cell. The film only relaxes about the defect, and isn't melted or annealed with it, so an impurity that was there during growth may be bonded otherwise. Our plane-wave PAW DFT code relaxed each charge at fixed volume and spin, first in r²SCAN (500 eV) from distorted starts and from the neighbouring charges' structures, and then in HSE06 (450 eV) from the best of those, at the k-point (¼, ¼, ¼), with Γ too for the band edges. Spin–orbit coupling and zero-point motion are left out. Charged cells have Kumagai and Oba's correction, and vertical levels that of Gake et al., both in our own code, with the film's dielectric constants from perturbation theory in r²SCAN, at Γ in one to three of its cells.", "known_error": "In our tests, mostly on vacancies, H and main-group guests in oxides and nitrides, a site's thermodynamic level in HSE06 moved by 0.05 eV in VASP at the same structures (root mean square), by 0.2 in a cell four times as large, and by 0.2 with 60% more starts, which moved a mean of six sites by 0.1. Most hardly moved, and a few by 1 eV or more. Those starts moved HSE06's vertical levels by 0.4 eV, and formation energies in both HSE06 and r²SCAN by 0.2, apart from two sites in Si₃N₄. Where we compared them, HSE06's gaps of such cells lay from about 1.5 eV under measured ones (SiO₂ and AlN) to about 1 over (Nb₂O₅), so whether a level near an edge is in a real film's gap isn't settled.", "check_against_measurements": "In HSE06, eleven vertical levels in amorphous oxides were 0.9 eV from measured absorption, photoemission and detrapping energies (root mean square), which misses our bar of 0.6, though an absorption also has the attraction that these leave out. The error in a change was 1.2 eV, against 2.1 for predicting none. HSE06's thermodynamic levels in two silicate glasses failed against redox potentials in melts: under 80% of pairs were in order, and changes were worse than predicting none. A melt compensates each charge and these cells don't, and the errors follow the defect's charge, by about 1 eV for each unit.", "definitions": "A level is the Fermi level at which two relaxed charges are equal in energy, whatever barrier lies between them. A vertical level keeps the atoms of its first charge, and has no attraction between electron and hole. Each method's edges are its own highest filled and lowest empty levels of the same cell with nothing added. They can be tail states, and they and the film's own traps can lie on the miscoordinated atoms that a fast quench leaves. U is the level at which a charge gains an electron less that at which it loses one. It is given only at sites where every carrier is on or beside the defect, and the spin on the Zn changes in both steps with no bond between anions made or broken, so its mean needn't be the difference of the mean levels. A carrier counts as spread if under about half of it lies in a sphere of 15 atoms' volume. So small a cell can't hold a shallow, hydrogen-like state. A state with no unpaired electron is spin-restricted. Each method has its own state of each charge, which is the lowest that it found, except that one with a spread carrier has to be 0.7 eV lower to count, and one with a carrier trapped elsewhere 0.5 eV. Charges that weren't tried can be lower, as the film itself can trap further carriers. A bond is any contact within 0.45 Å of the covalent radii's sum that no third atom bridges at over 80°. Formation energies have the Fermi level at the method's own valence edge, and exchange atoms with hcp Zn and Ge. They leave out what the glass itself gained, where undoing the defect shows a gain. If the Zn held all the change, its formal valence would be the charge plus 4. An atom's spin or share is that in its Voronoi cell.", "charges_tried": ["0", "−1", "−2"], "site": "3 of 6", "place_angstrom": [1.17, 9.81, 10.39], "bonds_of_the_Ge_that_was_there_in_r2scan": "O at 1.73, O at 1.74, O at 1.75, O at 1.76 Å", "the_host_cells_atoms_by_number_of_bonds_in_r2scan": {"Ge": {"4": 36}, "O": {"2": 72}}, "structure_before_relaxing_made_from_the_r2scan_host": {"lattice_angstrom": [[11.871, 0.337, -0.143], [0.337, 11.503, -0.163], [-0.143, -0.163, 11.832]], "positions_angstrom": {"Ge1": [6.49, 5.72, 2.57], "Ge2": [10.63, 5.95, 10.09], "Ge3": [8.64, 4.11, 6.23], "Ge4": [8.66, 0.97, 2.35], "Ge5": [1.53, 6.76, 9.7], "Ge6": [4.38, 7.47, 6.93], "Ge7": [0.75, 2.35, 8.6], "Ge8": [7.07, 1.89, 9.2], "Ge9": [2.0, 2.02, 1.75], "Ge10": [11.28, 3.76, 1.53], "Ge11": [10.43, 9.79, 6.23], "Ge12": [10.94, 9.11, 3.03], "Ge13": [4.74, 0.14, 9.96], "Ge14": [5.95, 2.52, 6.36], "Ge15": [2.96, 2.74, 10.77], "Ge16": [10.2, 1.43, 7.1], "Ge17": [7.87, 9.61, 2.32], "Ge18": [10.35, 2.69, 4.35], "Ge19": [2.46, -0.08, 8.07], "Ge20": [8.98, 5.79, 0.71], "Ge21": [9.36, 3.16, 10.89], "Ge22": [9.09, 7.11, 7.65], "Ge23": [11.99, 11.28, 1.02], "Ge24": [6.32, 7.17, 9.45], "Ge25": [5.7, 9.36, 11.66], "Ge26": [5.48, 4.32, 10.56], "Ge27": [6.53, 2.87, 1.51], "Ge28": [1.08, 4.96, 7.02], "Ge29": [4.41, 2.28, 3.77], "Ge30": [5.75, 7.99, 4.33], "Ge31": [1.73, 9.08, 6.42], "Ge32": [0.99, 6.77, 4.46], "Ge33": [3.48, 6.62, 2.73], "Ge34": [3.84, 4.47, 5.81], "Ge35": [3.2, 8.12, 0.17], "O36": [11.49, 7.48, 3.33], "O37": [11.06, 1.67, 5.58], "O38": [2.1, 1.61, 7.77], "O39": [6.76, 9.13, 3.55], "O40": [5.52, 8.43, 6.01], "O41": [2.46, 7.19, 1.43], "O42": [9.08, 2.77, 7.31], "O43": [4.82, 8.44, 0.72], "O44": [2.28, 10.72, 6.39], "O45": [10.09, 0.27, 1.73], "O46": [4.38, 3.99, 4.21], "O47": [9.88, 4.24, 5.01], "O48": [7.93, 7.46, 8.9], "O49": [0.08, 3.75, 7.76], "O50": [7.67, 6.58, 1.54], "O51": [3.05, 7.05, 10.5], "O52": [8.33, 4.36, -0.11], "O53": [6.54, 6.42, 4.16], "O54": [0.44, 5.8, 10.69], "O55": [4.79, 3.66, 7.03], "O56": [0.74, 8.33, 9.57], "O57": [7.11, 3.57, 5.57], "O58": [8.68, 1.9, 9.9], "O59": [10.59, 2.71, 0.29], "O60": [4.82, 10.84, 11.33], "O61": [4.43, 10.92, 8.32], "O62": [7.86, 1.84, 1.06], "O63": [2.23, 5.81, 3.68], "O64": [4.19, 7.98, 3.56], "O65": [1.06, 0.57, 1.58], "O66": [0.29, 6.03, 5.89], "O67": [5.19, 6.67, 8.23], "O68": [9.32, 8.48, 6.59], "O69": [6.66, 1.46, 7.54], "O70": [6.44, 0.49, 10.02], "O71": [2.78, 1.84, 3.31], "O72": [0.3, 9.51, 2.17], "O73": [10.33, 5.21, 1.71], "O74": [7.35, 9.62, 0.65], "O75": [1.84, 11.0, 9.33], "O76": [2.95, 8.32, 7.47], "O77": [11.46, 2.91, 3.05], "O78": [10.56, 6.72, 8.52], "O79": [6.13, 5.95, 10.69], "O80": [3.72, 4.3, 10.41], "O81": [9.85, 11.31, 6.92], "O82": [3.98, 1.7, 9.82], "O83": [1.92, 5.91, 8.23], "O84": [11.67, 10.81, 11.13], "O85": [1.7, 8.34, 4.85], "O86": [10.59, 10.02, 4.5], "O87": [3.21, 2.17, 0.51], "O88": [3.9, 6.21, 5.83], "O89": [6.46, 3.53, 9.34], "O90": [1.13, 3.53, 1.41], "O91": [9.57, 6.65, 11.31], "O92": [7.99, 11.25, 2.85], "O93": [11.98, 9.39, 6.93], "O94": [5.69, 3.48, 0.15], "O95": [11.3, 1.53, 8.46], "O96": [8.88, 1.99, 3.73], "O97": [5.07, 1.51, 5.2], "O98": [4.82, 5.72, 2.0], "O99": [5.89, 8.75, 10.04], "O100": [9.41, 8.8, 2.23], "O101": [2.19, 4.01, 6.08], "O102": [1.3, 2.78, 10.2], "O103": [5.44, 1.89, 2.43], "O104": [2.25, 9.48, 11.74], "O105": [10.28, 4.25, 9.87], "O106": [7.13, 4.12, 2.59], "O107": [8.41, 5.7, 6.88], "Zn108": [1.17, 9.81, 10.39]}}, "gap_in_hse06_ev": 5.15, "gap_in_r2scan_ev": 3.84, "levels": [{"charges": "0/−1", "above_valence_edge_in_hse06_ev": 3.01, "below_conduction_edge_in_hse06_ev": 2.14, "above_valence_edge_in_r2scan_ev": 1.86, "notes_on_hse06": ["Here the spin changes on the atoms beside the Zn, and hardly on the Zn itself."]}, {"charges": "−1/−2", "above_valence_edge_in_hse06_ev": 3.28, "below_conduction_edge_in_hse06_ev": 1.87, "above_valence_edge_in_r2scan_ev": 2.44, "notes_on_hse06": ["Here the spin changes on the atoms beside the Zn, and hardly on the Zn itself."]}], "vertical_levels": [{"from_charge": "−1", "to_charge": "0", "above_valence_edge_in_hse06_ev": 0.85, "below_conduction_edge_in_hse06_ev": 4.3}, {"from_charge": "−1", "to_charge": "−2", "above_valence_edge_in_hse06_ev": 4.84, "below_conduction_edge_in_hse06_ev": 0.31}, {"from_charge": "−2", "to_charge": "−1", "above_valence_edge_in_hse06_ev": 2.14, "below_conduction_edge_in_hse06_ev": 3.01}], "states_in_hse06": [{"charge": "0", "unpaired_electrons": 0, "carriers": "on or beside the defect", "lowest_of_the_charges_tried_at_fermi_levels": "below 3.01 eV", "formation_energy_in_r2scan_ev": 4.22, "bonds_of_the_added_Zn": "O at 1.79, O at 1.80, O at 2.32 Å", "new_bonds_between_anions": ["O84–O104 at 1.45 Å"], "other_minima": [{"uncorrected_energy_over_this_in_hse06_ev": 0.14, "unpaired_electrons": 0, "carriers": "some trapped elsewhere in the film"}, {"uncorrected_energy_over_this_in_hse06_ev": 0.24, "unpaired_electrons": 0}, {"uncorrected_energy_over_this_in_hse06_ev": 1.01, "unpaired_electrons": 2}], "unpaired_electrons_tried_in_either_method": [0, 2], "starts": {"HSE06": 4, "r²SCAN": 16}, "largest_force_ev_per_angstrom": 0.027, "relaxed_positions_of_atoms_that_moved_over_0.15_angstrom": {"Ge4": [8.87, 0.93, 1.94], "Ge5": [1.34, 6.79, 9.69], "Ge7": [0.83, 2.27, 8.46], "Ge11": [10.4, 9.79, 6.39], "Ge12": [10.79, 9.02, 3.18], "Ge18": [10.48, 2.72, 4.25], "Ge19": [2.63, 0.02, 7.82], "Ge21": [9.33, 3.1, 11.03], "Ge22": [9.07, 6.96, 7.72], "Ge23": [12.05, 11.19, 1.17], "Ge31": [1.79, 9.2, 6.27], "Ge35": [3.0, 8.32, 0.21], "O37": [10.93, 1.56, 5.47], "O38": [2.2, 1.7, 7.53], "O39": [6.74, 9.35, 3.59], "O41": [2.38, 7.32, 1.48], "O43": [4.65, 8.59, 0.68], "O44": [2.51, 10.76, 6.13], "O45": [10.05, 0.07, 0.97], "O48": [7.91, 7.14, 8.97], "O51": [2.79, 7.39, 10.5], "O53": [6.58, 6.57, 4.09], "O56": [0.28, 8.11, 9.48], "O57": [7.18, 3.41, 5.51], "O59": [10.5, 2.71, 0.52], "O60": [4.72, 10.78, 11.13], "O61": [4.63, 11.06, 8.07], "O62": [7.79, 1.82, 0.9], "O65": [0.81, 0.71, 1.85], "O68": [9.39, 8.47, 6.92], "O72": [0.14, 9.71, 2.61], "O74": [7.22, 9.75, 0.72], "O75": [2.09, 11.12, 9.09], "O77": [11.73, 3.27, 3.21], "O78": [10.51, 6.38, 8.49], "O79": [5.95, 5.91, 10.74], "O84": [12.59, 10.18, 11.57], "O85": [1.58, 8.37, 4.78], "O86": [10.33, 9.8, 4.67], "O87": [3.12, 1.95, 0.43], "O89": [6.42, 3.49, 9.49], "O92": [8.33, 11.31, 2.75], "O93": [12.09, 9.73, 6.91], "O94": [5.6, 3.52, 0.31], "O95": [11.39, 1.45, 8.3], "O96": [9.3, 2.08, 3.16], "O99": [6.04, 8.7, 10.08], "O102": [1.3, 2.64, 10.1], "O104": [2.13, 9.81, 12.06], "O105": [10.36, 4.11, 10.06], "O107": [8.4, 5.7, 6.71], "Zn108": [0.97, 9.77, 9.41]}}, {"charge": "−1", "unpaired_electrons": 1, "carriers": "on or beside the defect", "lowest_of_the_charges_tried_at_fermi_levels": "above 3.01 eV and below 3.28 eV", "formation_energy_in_r2scan_ev": 6.08, "correction_included_in_hse06_ev": 0.3, "bonds_of_the_added_Zn": "O at 1.83, O at 1.86, O at 2.02, O at 2.14 Å", "atoms_with_most_spin": [{"atom": "O84", "spin": 0.83, "from_the_added_atom_angstrom": 2.0, "bonds": "Ge at 1.81, Zn at 2.02 Å"}], "other_minima": [{"uncorrected_energy_over_this_in_hse06_ev": 0.58, "unpaired_electrons": 1}], "unpaired_electrons_tried_in_either_method": [1], "starts": {"HSE06": 3, "r²SCAN": 12}, "largest_force_ev_per_angstrom": 0.011, "relaxed_positions_of_atoms_that_moved_over_0.15_angstrom": {"Ge4": [8.81, 0.92, 2.22], "Ge5": [1.37, 6.86, 9.7], "Ge19": [2.59, 0.01, 7.91], "Ge23": [12.17, 11.03, 0.97], "Ge25": [5.48, 9.4, 11.7], "Ge35": [2.78, 8.39, 0.29], "O36": [11.36, 7.43, 3.45], "O38": [2.17, 1.68, 7.56], "O39": [6.78, 9.22, 3.67], "O41": [2.31, 7.28, 1.55], "O43": [4.42, 8.76, 0.8], "O44": [2.49, 10.74, 6.22], "O45": [10.21, 0.14, 1.67], "O51": [2.79, 7.34, 10.62], "O56": [0.44, 8.24, 9.38], "O60": [4.71, 10.89, 11.21], "O61": [4.6, 11.05, 8.12], "O72": [0.27, 9.39, 2.3], "O74": [7.1, 9.58, 0.76], "O75": [2.09, 11.19, 9.2], "O77": [11.56, 3.1, 3.13], "O78": [10.44, 6.56, 8.51], "O84": [11.38, 10.68, 11.13], "O86": [10.42, 9.98, 4.51], "O93": [12.03, 9.72, 6.85], "O96": [8.99, 2.05, 3.53], "O104": [1.61, 9.62, 11.96], "Zn108": [0.97, 9.93, 9.94]}}, {"charge": "−2", "unpaired_electrons": 0, "lowest_of_the_charges_tried_at_fermi_levels": "above 3.28 eV", "formation_energy_in_r2scan_ev": 8.52, "correction_included_in_hse06_ev": 1.18, "bonds_of_the_added_Zn": "O at 1.91, O at 1.91, O at 1.91, O at 2.13 Å", "unpaired_electrons_tried_in_either_method": [0], "starts": {"HSE06": 2, "r²SCAN": 8}, "largest_force_ev_per_angstrom": 0.008, "relaxed_positions_of_atoms_that_moved_over_0.15_angstrom": {"Ge4": [8.82, 0.92, 2.28], "Ge5": [1.4, 6.9, 9.68], "Ge19": [2.55, -0.03, 7.95], "Ge23": [12.12, 11.07, 0.87], "Ge25": [5.5, 9.38, 11.71], "Ge35": [2.8, 8.39, 0.27], "O36": [11.36, 7.47, 3.45], "O38": [2.16, 1.66, 7.58], "O41": [2.34, 7.25, 1.51], "O43": [4.47, 8.67, 0.79], "O44": [2.51, 10.72, 6.24], "O45": [10.29, 0.14, 2.04], "O51": [2.83, 7.3, 10.62], "O56": [0.48, 8.27, 9.33], "O59": [10.55, 2.66, 0.43], "O61": [4.58, 11.04, 8.15], "O65": [0.98, 0.53, 1.76], "O72": [0.26, 9.33, 2.15], "O74": [7.12, 9.58, 0.75], "O75": [2.03, 11.11, 9.2], "O77": [11.53, 3.12, 3.16], "O78": [10.44, 6.53, 8.5], "O84": [11.3, 11.03, 11.14], "O86": [10.42, 9.99, 4.49], "O88": [4.05, 6.18, 5.8], "O93": [12.02, 9.72, 6.82], "O96": [8.91, 2.09, 3.59], "O104": [1.7, 9.62, 11.95], "O105": [10.34, 4.17, 10.01], "Zn108": [0.75, 10.0, 10.09]}}]}